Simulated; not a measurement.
{"film": "amorphous In₂O₃", "defect": "one added H", "method": "Plane-wave PAW DFT in VASP 6.6.1, with the potentials In_d, Ga_d_GW, Zn, O and H, at 450 eV, in a periodic amorphous cell of about 72 metal atoms, made self-consistent at the one k-point (¼, ¼, ¼). Each run begins with a rough one in PBEsol, which in a charged cell gives a BRMIX warning, as it starts from neutral atoms. Every run is a single point at a structure that r²SCAN relaxed in our DFT code, in a cell that a learned potential had quenched. A defect's structure is a minimum from a search about one site. It needn't be the lowest there, nor its charge the stable one. The cell has one defect for about 100 O, and a uniform background cancels any charge. Its O are matched to the perfect film's by the least movement, which also names any vacant site, and a distance from the defect is from the nearest of that site and its H. r²SCAN and LAK are meta-GGAs, and HSE06 is a screened hybrid. A quadrupole coupling, as NMR sees it, is C_Q = eQV_zz/h, where V_zz is the largest principal value in size of the electric field gradient at the nucleus, with the atoms at rest and no spin. η is that tensor's asymmetry, from 0 to 1, and near 1 the sign of C_Q means little. Q is 2.85783 for ²H, −25.58 for ¹⁷O, 772 for ¹¹⁵In, 107 for ⁷¹Ga and 122 for ⁶⁷Zn, in mb (Pyykkö, Mol. Phys. 116, 1328, 2018), the last good to 8%. The cores are frozen, so their polarisation is left out. The atoms described are any H, any hydroxyl's O, the nearest metal to any H on metal and, where electrons are trapped, the nearby metal or pair of metals whose spheres gain most s electrons in r²SCAN. Beside an H, those must also match the metals that hold the electrons in our DFT code. If that leaves no O or no metal, the most changed one is added, which is that within 4 Å whose 1s level the defect moves most, up or down. In, Ga and Zn count as bonded to O within 2.65, 2.35 and 2.5 Å, and to H within 2.45, 2.2 and 2.25, and H to O within 1.3.", "film's_making": "The film is modelled by 7 cubic, periodic and stoichiometric cells of 180 atoms, with no surface and no hydrogen of their own. A learned potential cooled each from a melt, at 30 K/ps from 1,900 to 700 K, at no pressure. Most compositions were cooled more slowly, but those like this one then tend to crystallise. 5 more of this film's cells were dropped for beginning to crystallise. r²SCAN relaxed the cells to zero pressure, though a cube keeps a shear stress of about 1 GPa, and aged them: it put a vacancy (neutral, and +2) or a proton at each O, or a hydride beside each metal atom, relaxed, undid that and relaxed again, and kept any form that was over 0.04 eV lower with no O–O or metal–metal bond. A wider search can still find lower ones. A sputtered or ALD film isn't made so, and its structure may differ.", "known_errors": "Against PySCF's r²SCAN with all electrons in 11 small molecules, the gradients at In, Ga and Zn were on average 10 to 12% too small with the usual potentials, and 2 to 4% with semicore ones, which free the next s and p shells. With either they were about 4% too small at O, and 3% too large at H. In four cells of amorphous InGaZnO₄, semicore potentials raised In's by 10%, Ga's by 9% and Zn's by 4%. No value here is corrected for that. In five defects' cells with the usual potentials, a cutoff of 600 eV or four k-points moved an element's in r²SCAN by under 1% on average. No larger cell was tried, and no second code has repeated a film.", "lab_check": "Against seven measured couplings of Zn, Ga and O in crystalline oxides and hydroxides, r²SCAN's median miss was 20%, which misses our bar of 15%, LAK's 20% and HSE06's 18%. r²SCAN's were 20 to 26% too small at three Ga, 43% at the one Zn, and up to 17% too large at three O. With semicore potentials, which we tried afterwards, its median miss was 18%. We found none at In or H, or in a film.", "series": "Quadrupole couplings: added H atoms in amorphous In₂O₃", "cell": {"name": "cell 6, site 127", "atoms_with_no_defect": "In72 O108", "side_Å": 13.45, "film's_density_g/cm³": 6.77}, "charge": "−1", "hydrogen_is": "a hydroxyl", "atoms_within_4_Å_of_the_defect_or_described_below,_by_their_numbers_in_this_cell,_xyz_in_Å": "H 180: 0.00 0.00 0.00; O 127: 0.13 -0.11 0.96; In 8: 0.53 2.02 1.60; O 83: 0.46 2.17 -1.43; O 117: 2.47 -0.13 -1.05; In 47: -1.70 -0.92 1.87; In 34: 2.51 -0.64 1.01; O 163: -1.69 -1.48 -2.38; O 173: 2.52 1.34 1.71; O 179: -3.13 -1.20 0.36; O 138: 1.98 -2.74 0.75; In 70: 2.53 1.85 -1.60; O 134: -1.41 -3.13 0.95; O 84: -2.04 1.28 -2.68; In 24: -0.06 1.33 -3.36; O 118: -2.29 1.14 2.56; In 50: -2.44 -2.83 -0.90; O 140: -0.54 -2.00 3.27; O 76: 1.68 -2.54 -2.46; In 15: -0.36 3.89 -0.36", "about_this_form": ["This form is a minimum in r²SCAN, but not in HSE06. Relaxing it in HSE06 in our DFT code led to another structure, with a move of 1.0 Å and a formation energy about 0.2 eV lower. All values here, HSE06's included, are at r²SCAN's structure.", "A wider search in r²SCAN has since found a lower form at this site and charge.", "In r²SCAN this form's highest filled level lies over the conduction edge or within 0.3 eV of it, so in a larger cell the band may take its electrons.", "Its H is bonded as at charge +1, and metals nearby trap the two further electrons. Except in Ga-rich films with no In, such forms nearly always lie over their site's form at +1 in HSE06, even with the Fermi level at the conduction edge.", "The film doesn't go back once this defect is undone, so its changes include a lasting rearrangement."], "nuclei": [{"nucleus": "²H of atom 180", "is": "a hydroxyl's H", "neighbours_(and_how_many_O_each_metal_has)": "nearest O at 0.973 and 2.64 Å; its O has In at 2.20 Å (6 O), In at 2.26 Å (3 O), In at 2.44 Å (6 O)", "C_Q_MHz": {"r²SCAN": 0.284, "LAK": 0.284, "HSE06": 0.285}, "η": {"r²SCAN": 0.03, "LAK": 0.03, "HSE06": 0.03}}, {"nucleus": "¹⁷O of atom 127", "is": "a hydroxyl's O", "neighbours_(and_how_many_O_each_metal_has)": "In at 2.20 Å (6 O), In at 2.26 Å (3 O), In at 2.44 Å (6 O); H at 0.973 Å", "from_the_defect_Å": 0.97, "in_the_perfect_film": "In at 2.05 Å (6 O), In at 2.05 Å (5 O), In at 2.15 Å (6 O)", "moved_from_there_Å": 0.33, "in_the_perfect_film_in_r²SCAN": {"C_Q_MHz": 5.07, "η": 0.42}, "C_Q_MHz": {"r²SCAN": -5.92, "LAK": -6.26, "HSE06": -5.89}, "η": {"r²SCAN": 0.39, "LAK": 0.34, "HSE06": 0.44}}, {"nucleus": "¹¹⁵In of atom 8", "is": "a metal with a share of the trapped electrons", "neighbours": "O at 2.10, 2.18 and 2.26 Å; nearest metal In at 2.85 Å", "from_the_defect_Å": 2.63, "in_the_perfect_film": "O at 2.05, 2.09, 2.10, 2.16 and 2.32 Å; nearest metal In at 3.17 Å", "moved_from_there_Å": 0.51, "s_electrons_gained_in_r²SCAN": 0.19, "in_the_perfect_film_in_r²SCAN": {"C_Q_MHz": -189, "η": 0.3}, "C_Q_MHz": {"r²SCAN": -291, "LAK": -306, "HSE06": -316}, "η": {"r²SCAN": 0.86, "LAK": 0.8, "HSE06": 0.82}}, {"nucleus": "¹¹⁵In of atom 15", "is": "a metal with a share of the trapped electrons", "neighbours": "O at 2.16, 2.18, 2.19, 2.25 and 2.53 Å; nearest metal In at 2.85 Å", "from_the_defect_Å": 3.92, "in_the_perfect_film": "O at 2.03, 2.11, 2.12, 2.13 and 2.18 Å; nearest metal In at 3.12 Å", "moved_from_there_Å": 0.59, "s_electrons_gained_in_r²SCAN": 0.05, "in_the_perfect_film_in_r²SCAN": {"C_Q_MHz": 92, "η": 0.28}, "C_Q_MHz": {"r²SCAN": -151, "LAK": -160, "HSE06": -163}, "η": {"r²SCAN": 0.82, "LAK": 0.77, "HSE06": 0.83}}], "other_atoms_within_4_Å": {"columns": "the atom (and its neighbours), its distance from the defect in Å, C_Q in MHz in the perfect film in r²SCAN, the same here in r²SCAN, LAK and HSE06, and η here in r²SCAN", "rows": ["O 83 (In3) 2.64 5.03 4.34 3.97 4.63 0.64", "O 117 (In3) 2.69 6.08 5.46 4.98 5.76 0.39", "In 47 (6 O) 2.69 -252 154 153 159 0.94", "In 34 (6 O) 2.78 136 251 249 265 0.35", "O 163 (In3) 3.27 5.60 4.36 4.04 4.59 0.19", "O 173 (In3) 3.33 4.11 4.95 4.50 5.21 0.17", "O 179 (In4) 3.37 2.14 3.37 3.04 3.60 0.47", "O 138 (In4) 3.46 1.45 1.15 0.96 1.29 0.27", "In 70 (5 O, was 4 O) 3.52 176 224 222 236 0.95", "O 134 (In4) 3.56 2.82 2.61 2.41 2.81 0.89", "O 84 (In3) 3.61 4.97 5.65 5.21 5.86 0.62", "In 24 (5 O, was 4 O) 3.61 237 -203 -200 -211 0.85", "O 118 (In4) 3.61 -1.93 -2.47 -2.38 -2.61 0.94", "In 50 (6 O) 3.84 -157 -147 -145 -154 0.54", "O 140 (In4) 3.87 2.13 2.39 2.11 2.65 0.29", "O 76 (In3) 3.91 6.41 5.69 5.29 5.96 0.23"]}, "run_times": ["r²SCAN ground state, with core levels and field gradients, in VASP, 2 runs (180 to 181 atoms): 550 to 655 s each on 16 vCPUs (AMD EPYC).", "LAK ground state, with core levels and field gradients, in VASP (181 atoms): 876 s on 16 vCPUs (AMD EPYC).", "HSE06 ground state, with core levels and field gradients, in VASP (181 atoms): 2,795 s on 16 vCPUs (AMD EPYC)."]}